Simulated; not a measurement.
{"formula": "Y2Co14B", "space_group": "P4_2/mnm", "property": "magnetic ground state among collinear orders", "method": {"name": "r²SCAN", "program": "dft", "known_error": "On metals of V to Ni other than oxides and halides in our tests, it told rightly whether a magnet has a net moment or is an antiferromagnet in 82 of 96, made strong magnets' net moments 14% too large on average, and gave moments to 13 of 22 that have no magnetic order. Its competing phases and elements may have used any of our builds. Put on one zero, their energies agreed within 0.13 meV per atom in nine of ten, but about one magnetic run in fifty ended in another state."}, "notes": ["The moments are spins alone, and a site's is that within a sphere whose radius is about 0.4 of its atom's shortest bond.", "A label such as Y1 counts that element's sites, in the structure's order.", "Moments that are too large can reverse the polarisation's sign, as they do in iron.", "r²SCAN puts the magnetic metals Cr, Fe and Co too low in energy beside many of their compounds, so one that has been made can seem unstable, most of all where that element is among its competing phases.", "In our tests r²SCAN made most magnetic metals' net moments too large, a few by over half. A weak moment can be several times too large, and even a large one may not be real."], "caution": "Some of these results are doubtful; see the notes after them.", "values": {"magnetic_order": "ferromagnetic", "kind_of_order_is_decided_in_this_method": true, "net_moment_μB_per_formula_unit": 21.65, "magnetisation_T": 1.19, "site_moments_μB": {"Y1": -0.21, "Y2": -0.26, "Co1": 1.99, "Co2": 1.54, "Co3": 1.91, "Co4": 1.91, "Co5": 1.81, "Co6": 1.56, "B": -0.11}, "spin_polarisation_at_fermi_level_percent": -58, "list_of_orders": [{"order": "parallel spins", "energy_meV_per_magnetic_atom": 0}, {"order": "spins opposed in none of the Co4–Co5 pairs at 2.30 Å, none of the Co5–Co6 pairs at 2.36 Å, none of the Co2–Co4 pairs at 2.40 Å, half of the Co1–Co5 pairs at 2.42 Å and none of the Co3–Co5 pairs at 2.53 Å", "energy_meV_per_magnetic_atom": 42}, {"order": "spins opposed in none of the Co4–Co5 pairs at 2.30 Å, none of the Co5–Co6 pairs at 2.36 Å, none of the Co2–Co4 pairs at 2.40 Å, all of the Co1–Co5 pairs at 2.42 Å and none of the Co3–Co5 pairs at 2.53 Å", "energy_meV_per_magnetic_atom": 85}, {"order": "spins opposed in all of the Co4–Co5 pairs at 2.30 Å, none of the Co5–Co6 pairs at 2.36 Å, none of the Co2–Co4 pairs at 2.40 Å, none of the Co1–Co5 pairs at 2.42 Å and all of the Co3–Co5 pairs at 2.53 Å", "energy_meV_per_magnetic_atom": 199}]}, "measured": ["Measured: saturation magnetisation 1 T (293 K).", "Measured: saturation moment per atom 1.08 μB (295 K)."], "structure": {"cell": {"a": 8.533, "c": 11.632}, "sites": [["Y", "4f", 0.1453, 0.1453, 0], ["Y", "4g", 0.2705, 0.7295, 0], ["Co", "4c", 0, 0.5, 0], ["Co", "4e", 0, 0, 0.3836], ["Co", "8j", 0.1842, 0.1842, 0.2532], ["Co", "8j", 0.4009, 0.4009, 0.295], ["Co", "16k", 0.0334, 0.6424, 0.1783], ["Co", "16k", 0.0655, 0.7224, 0.3754], ["B", "4f", 0.3746, 0.3746, 0]], "relaxed_in": "r²SCAN", "starting_structure": "a calculated one from the Materials Project"}, "ground_state": {"method": "r²SCAN", "program": "dft", "energy_above_hull_meV_per_atom": 13}, "notes_on_the_results": {"notes": ["By their coarse meshes of k-points, the list's energies can be several meV off.", "The polarisation is averaged over about 0.1 eV, and is negative since it favours the minority spin.", "The opposed moments on Y are too small to count in the order's name, and over 0.5 μB they would make it ferrimagnetic.", "This is the lowest state found from 15 collinear starts. The list's distances and energies, per Co, are from rougher runs with fewer k-points, on the structure relaxed from parallel spins. With the two compared states relaxed and with the full k-points, the best other state lies 35 meV per Co higher. The list leaves out further states, from +127 up."]}}